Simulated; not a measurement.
{"formula": "InP3O9", "space_group": "Cc", "property": "quasiparticle band gap", "method": {"name": "G₀W₀ from r²SCAN, without phonons or spin–orbit coupling, but for the values that name the coupling", "program": "dft", "known_error": "In our tests on 11 crystals to which it gave over 7 eV, G₀W₀ from r²SCAN missed the measured band gap by 0.45 eV on average and by up to 0.9, and was too wide in all five oxides and too narrow in three of four fluorides."}, "notes": ["For the gap with spin–orbit coupling, each band edge is moved as the coupling moves it in r²SCAN.", "Excitons absorb light below this gap: by some tens of meV in a covalent semiconductor, by up to several tenths of an eV in an oxide, and by 1 to 4 eV where molecular ions or separate groups, such as NO₂⁻ or VO₄³⁻, hold them.", "The DFT code gives the quasiparticle levels, and our own scripts extrapolate them in plane waves and k-points and interpolate them onto a denser mesh of k-points.", "Coordinates of k are in the reciprocal axes of the conventional cell."], "caution": "Some of these results are doubtful; see the notes after them.", "values": {"band_gap_eV": 8.28, "gap_type": "direct, or nearly so", "valence_top_at": "Γ", "conduction_bottom_at": "Γ", "least_direct_gap_eV": 8.28, "numerical_error_eV": 0.08, "quasiparticle_weight_at_valence_top": 0.81, "quasiparticle_weight_at_conduction_bottom": 0.86, "gap_between_the_same_states_in_r²SCAN_eV": 5.42, "gap_between_the_same_states_with_bare_exchange_eV": 15.6, "band_gap_with_spin_orbit_eV": 8.29, "least_direct_gap_with_spin_orbit_eV": 8.29}, "measured": ["Measured on In(PO3)3 (phase not stated): band gap 5.6 eV."], "structure": {"cell": {"a": 13.616, "b": 6.611, "c": 9.703, "beta": 127.56}, "sites": [["In", "4a", 0, 0.2352, 0], ["P", "4a", 0.1447, 0.1045, 0.8289], ["P", "4a", 0.2438, 0.4291, 0.7293], ["P", "4a", 0.355, 0.0835, 0.671], ["O", "4a", 0.0367, 0.1198, 0.831], ["O", "4a", 0.1359, 0.0478, 0.2086], ["O", "4a", 0.1605, 0.4167, 0.0973], ["O", "4a", 0.1685, 0.3211, 0.785], ["O", "4a", 0.2599, 0.2599, 0.6267], ["O", "4a", 0.27, 0.073, 0.0189], ["O", "4a", 0.3661, 0.4944, 0.8902], ["O", "4a", 0.397, 0.0142, 0.3372], ["O", "4a", 0.4523, 0.1621, 0.6598]], "relaxed_in": "r²SCAN", "starting_structure": "a calculated one from the Materials Project"}, "ground_state": {"method": "r²SCAN", "program": "dft", "energy_above_hull_meV_per_atom": 0, "band_gap_eV": 5.42, "magnetic_order": "none"}, "notes_on_the_results": {"notes": ["Other k-points, in another valley or along a flat band, lie so near an edge in energy that whether the gap is direct is too close to tell. Taken at face value, the valence band is 0.03 eV lower at a point near k = (0, 0, 0.33) than at Γ.", "On 24 k-points, with the screening and the empty bands cut off at 100 eV, G₀W₀'s gap is an unconverged 7.83 eV. Extrapolating the mesh, from 9 and 24 points, changes that by −0.01 eV. Extrapolating the basis, by runs with harder PAW files and cutoffs of up to 260 eV on a coarser mesh, and by a remainder that is fitted to higher cutoffs in small cells, changes it by +0.46 eV. The numerical error is about ±0.08 eV, mostly from the basis.", "Leaving out phonons usually makes so wide a gap wider than the real one, but G₀W₀ itself can fall short here, and the two errors then partly cancel: against measured gaps with the phonons' narrowing removed, G₀W₀ from r²SCAN was 0.3 eV too narrow in MgO and 0.9 in LiF.", "Spin–orbit coupling changes r²SCAN's gap by under 0.02 eV."]}, "run_times": {"this_property": ["G₀W₀@r²SCAN quasiparticle energies with their ground state, 3 runs (26 atoms): from 21 s (4 k-points, 868 bands, 100 eV screening cutoff) to 56 s (4 k-points, 936 bands, 105 eV screening cutoff) on 4 vCPUs (AMD EPYC), summing to 2.1 min.", "G₀W₀@r²SCAN quasiparticle energies with their ground state, 2 runs (26 atoms): 31 s (4 k-points, 1,756 bands, 165 eV screening cutoff) and 80 s (24 k-points, 868 bands, 100 eV screening cutoff) on 16 vCPUs (AMD EPYC).", "G₀W₀@r²SCAN quasiparticle energies with their ground state (26 atoms, 4 k-points, 3,385 bands, 260 eV screening cutoff): 33 s on 60 vCPUs (AMD EPYC).", "r²SCAN single point with band energies (26 atoms, 36 k-points, bands at 8 k-points): 18 s on 4 vCPUs (AMD EPYC).", "r²SCAN+SOC single point with band energies (26 atoms, 36 k-points, with a search for the band edges over many further k-points): 39 s on 16 vCPUs (AMD EPYC).", "Together these used 83 vCPU-minutes."]}}